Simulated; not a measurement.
{"formula": "CuMnF6", "space_group": "R-3", "property": "relaxed structure and formation energy", "method": {"name": "r²SCAN+U (U = 1.7 eV on Mn)", "program": "dft", "known_error": "On oxides and halides with a U in our tests, it missed measured formation enthalpies by 0.03 eV per atom and volumes by 1% on average. Its competing phases and elements may have used one too. Put on one zero, their energies agreed within 0.13 meV per atom in nine of ten, but about one magnetic run in fifty ended in another state."}, "notes": ["A learned potential took the relaxation's first steps, and DFT finished it. No distortion of lower symmetry was looked for, except any that an order of spins or orbitals brings, so the crystal may be unstable against one.", "The hull is built from a list of measured and predicted phases of these elements, in the same method. Most of those were relaxed by a learned potential and then loosely by DFT, which in a few left the potential's cell as it was.", "The energies of the metals with a U, and of O₂, F₂ and Cl₂, each have a shift that is fitted to measured formation enthalpies.", "In our tests on fluorides of Cr and Co, the method favoured the metal's higher valence by about 0.2 eV per metal atom, which bears on the energy above the hull.", "The formation energy is relative to fcc Cu, Mn's fitted energy and F₂'s fitted energy.", "Our list of phases has no other structure of this formula, so none was compared.", "Its gap is called direct or indirect in the zone of the magnetic cell, which is 4 times as large as the crystal's primitive cell and folds its bands.", "r²SCAN+U can choose the wrong magnetic order, or give one to a crystal that really has none."], "caution": "Some of these results are doubtful; see the notes after them.", "structure": {"cell": {"a": 4.905, "c": 13.254}, "sites": [["Cu", "3a", 0, 0, 0], ["Mn", "3b", 0, 0, 0.5], ["F", "18f", 0.0174, 0.3787, 0.2462]], "relaxed_in": "r²SCAN+U (U = 1.7 eV on Mn)", "before_relaxation": {"source": "a calculated one from the Alexandria database", "space_group": "R-3", "cell": {"a": 5.043, "c": 13.385}, "sites": [["Cu", "3a", 0, 0, 0], ["Mn", "3b", 0, 0, 0.5], ["F", "18f", 0.0118, 0.387, 0.2475]]}}, "values": {"formation_energy_eV_per_atom": -2.274, "energy_above_hull_meV_per_atom": 0, "band_gap_eV": 0.51, "gap_is_direct": false, "least_direct_gap_eV": 0.77, "density_g_per_cm3": 4.19, "volume_Å3_per_atom": 11.5, "magnetic_order": "antiferromagnetic", "kind_of_order_is_decided_in_this_method": false, "net_moment_μB_per_formula_unit": 0.0, "dimensions_of_bonding": 3, "is_polar": false, "nearest_neighbours_Å": {"Mn–F": 1.82, "Cu–F": 1.99}, "neighbours": {"Cu": "6 F at 1.99 Å [CuF₆ octahedron]", "Mn": "6 F at 1.82 Å [MnF₆ octahedron]", "F": "1 Mn at 1.82 Å and 1 Cu at 1.99 Å (Mn–F–Cu 141°)"}, "shortest_distances_of_other_pairs_Å": {"Cu–Mn": 3.59}, "lowest_mixture_of_other_formulas": [{"formula": "CuF3", "space_group": "R-3c", "share_of_atoms": 0.5, "formation_energy_eV_per_atom": -1.678, "structure_is_from": "our own calculations"}, {"formula": "MnF3", "space_group": "C2/c", "share_of_atoms": 0.5, "formation_energy_eV_per_atom": -2.774, "structure_is_from": "the Materials Project"}], "energy_above_that_mixture_meV_per_atom": -47}, "notes_on_the_results": {"notes": ["Through its 6 F, Cu shares corners with 6 Mn. Through its 6 F, Mn shares corners with 6 Cu.", "The relaxed crystal is itself among the listed phases, one from OQMD.", "The magnetic order is undecided, since the lowest states are too close to rank with confidence.", "In its magnetic order, a distortion strains the crystal by up to 2.5% and shifts atoms by up to 0.06 Å, which is averaged out in the structure that is given. Before that averaging, Cu has 6 F (2 at 1.89, 2 at 2.03 and 2 at 2.05 Å); Mn has 6 F (4 at 1.81 and 2 at 1.84 Å).", "Occupations of the d shells' natural orbitals, out of 1 for each spin, with U = 1.7 eV on Mn: Mn, majority 0.99 × 3, 0.43, 0.41 and minority 0.29, 0.27, 0.13 × 2, 0.12.", "The crystal has moments on Cu, which has no U, and in our tests on such compounds the gap in r²SCAN+U was typically a third of HSE06's."]}, "run_times": {"relaxation_and_ground_state": ["The learned potential PET-OMat, first guess at the structure, which DFT may not use (8 atoms): 9 s on 4 vCPUs (AMD EPYC).", "r²SCAN+U single point, 22 runs (8 atoms): from 7 s (98 k-points, spin-polarised) to 20 s (6×6×6 k-mesh, spin-polarised, light settings) on 4 vCPUs (AMD EPYC), summing to 4.8 min.", "r²SCAN+U single point, 27 runs (spin-polarised): from 11 s (16 atoms, 162 k-points, light settings) to 2.0 min (32 atoms, 128 k-points) on 16 vCPUs (AMD EPYC), summing to 16 min.", "r²SCAN+U search for the lowest filling of the orbitals (8 atoms, 3×3×3 k-mesh, spin-polarised, light settings): 9 s on 4 vCPUs (AMD EPYC).", "r²SCAN+U relaxation, 13 runs (spin-polarised): from 11 s (8 atoms, 432 k-points, 2 steps) to 5.6 min (32 atoms, 112 k-points, 19 steps) on 16 vCPUs (AMD EPYC), summing to 21 min.", "r²SCAN+U single point with band energies, 3 runs (32 atoms, 128 k-points, spin-polarised): from 54 s (bands at 44 k-points) to 1.7 min (bands at 186 k-points) on 16 vCPUs (AMD EPYC), summing to 3.6 min.", "Together these used 11 vCPU-hours."]}}